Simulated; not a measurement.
{"formula": "Hg2MnF8", "space_group": "C2/m", "property": "magnetic ground state among collinear orders", "method": {"name": "r²SCAN+U (U = 1.7 eV on Mn)", "program": "dft", "known_error": "On oxides and halides with a U in our tests, it told rightly whether a magnet has a net moment or is an antiferromagnet in 158 of 184, missed measured ordered moments by 0.3 μB on average, and gave an order to 10 of 11 that really have none. Its competing phases and elements may have used any of our builds. Put on one zero, their energies agreed within 0.13 meV per atom in nine of ten, but about one magnetic run in fifty ended in another state."}, "notes": ["The moments are spins alone, and a site's is that within a sphere whose radius is about 0.4 of its atom's shortest bond.", "The values with spin–orbit coupling rest on a further run, with no atom moved and the spins started along c. All the others leave it out.", "In our tests on five chlorides and bromides, the gap in r²SCAN with a U was up to 1.5 eV too narrow. We have tested no fluoride, whose gap may be several eV too narrow.", "With spin–orbit coupling a gap in r²SCAN+U is usually too narrow, so it needn't be nearer the real one than the gap without."], "caution": "Some of these results are doubtful; see the notes after them.", "structure": {"cell": {"a": 9.293, "b": 7.35, "c": 4.551, "beta": 108.92}, "sites": [["Hg", "4i", 0.3384, 0, 0.6428], ["Mn", "2a", 0, 0, 0], ["F", "4i", 0.1182, 0, 0.7569], ["F", "4i", 0.4069, 0, 0.1968], ["F", "8j", 0.1246, 0.1719, 0.2431]], "relaxed_in": "r²SCAN+U (U = 1.7 eV on Mn)", "starting_structure": "a calculated one from the Alexandria database"}, "values": {"magnetic_order": "ferromagnetic", "kind_of_order_is_decided_in_this_method": false, "net_moment_μB_per_formula_unit": 3.0, "magnetisation_T": 0.24, "site_moments_μB": {"Mn": 2.5}, "with_spin_orbit": {"sizes_of_spin_moments_μB": {"Mn": 2.5}, "net_spin_moment_μB_per_formula_unit": 3.0}, "without_it_on_the_same_k_points": {"sizes_of_spin_moments_μB": {"Mn": 2.5}, "net_spin_moment_μB_per_formula_unit": 3.0}, "list_of_orders": [{"order": "spins opposed in none of the Mn–Mn pairs at 4.55 Å and half at 5.92 Å", "energy_meV_per_magnetic_atom": -0.2}, {"order": "parallel spins", "energy_meV_per_magnetic_atom": 0}, {"order": "spins opposed in none of the Mn–Mn pairs at 4.55 Å and all at 5.92 Å", "energy_meV_per_magnetic_atom": 0.0}, {"order": "spins opposed in all of the Mn–Mn pairs at 4.55 Å and half at 5.92 Å", "energy_meV_per_magnetic_atom": 1.0}]}, "ground_state": {"method": "r²SCAN+U", "program": "dft", "energy_above_hull_meV_per_atom": 6}, "notes_on_the_results": {"notes": ["By their coarse meshes of k-points, the list's energies can be several meV off.", "The magnetic order is undecided, since the lowest states are too close to rank with confidence. One of them has opposed spins and no net moment, and the values are for another.", "No state is clearly lower than this one, of those found from eight collinear starts. The list's distances and energies, per Mn, are from rougher runs with fewer k-points, on the structure relaxed from parallel spins. With the full k-points, and relaxed only where that promised a gain, the best other state lies 0.2 meV per Mn lower. That is so slight that parallel spins are shown by convention. In the rougher runs, an opposed order at 0.0 meV per Mn has a gap in r²SCAN+U that is 0.20 eV wider than parallel spins'. The list leaves out further states, from +1.1 up."]}}